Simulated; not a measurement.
{"formula": "Nb2VPd", "space_group": "P4/mmm", "property": "electric field gradients and quadrupole couplings", "method": {"name": "r²SCAN", "program": "our DFT code", "known_error": "In our tests on 74 crystals, 83 quadrupole couplings of various elements lay typically 10% from the measured ones, and within 25% four times in five, though small ones can be far off."}, "notes": ["The gradients are for atoms at rest. Vzz is the tensor's principal value of largest size. A coupling is the size of eQVzz/h, for the isotope's tabulated quadrupole moment Q (Stone, IAEA, INDC(NDS)-0833, 2021).", "The gradient at Pd is what is left of large parts that cancel. In our repeats of gradients over 0.3 × 10²¹ V/m² that passed our other checks, our DFT code's and VASP's sizes differed by over a quarter at 3 of 36 sites of Pd and 12 of 55 of Pt."], "caution": "Some of these results are doubtful; see the notes after them.", "structure": {"cell": {"a": 3.172, "c": 6.397}, "sites": [["Nb", "2g", 0, 0, 0.2309], ["V", "1c", 0.5, 0.5, 0], ["Pd", "1d", 0.5, 0.5, 0.5]], "relaxed_in": "r²SCAN", "starting_structure": "a calculated one from the Alexandria database"}, "values": {"sites": {"Nb": {"Vzz_1e21_V_per_m2": 1.4, "asymmetry": 0.0, "Vzz_axis": "along c (towards a neighbouring Nb)", "isotope": "93Nb", "quadrupole_coupling_size_MHz": 10.9, "highest_NQR_line_MHz": 1.81}, "V": {"Vzz_1e21_V_per_m2": 3.82, "asymmetry": 0.0, "isotope": "51V", "quadrupole_coupling_size_MHz": 4.8, "highest_NQR_line_MHz": 1.03}, "Pd": {"Vzz_1e21_V_per_m2": -8.75, "asymmetry": 0.0, "isotope": "105Pd", "quadrupole_coupling_size_MHz": 140, "highest_NQR_line_MHz": 41.9}}}, "ground_state": {"method": "r²SCAN", "program": "our DFT code", "energy_above_hull_meV_per_atom": 83, "magnetic_order": "none"}, "notes_on_the_results": {"notes": ["By Löwdin's projections, Nb's d orbitals hold 4.33 electrons, and dxy + dx²−y² − (dxz + dyz)/2 − dz² is +0.03, with z along the axis of Vzz. These counts move charge from anions to cations, so they compare only between sites with like neighbours, and to about 0.03 electron. A positive imbalance makes Vzz more positive, but uneven p orbitals, which aren't counted, often outweigh it.", "At V and Pd, a coarser mesh of k-points may change the gradient by up to a quarter, or by 0.04 × 10²¹ V/m² where it is small."]}, "run_times": {"this_property": ["Our DFT code, r²SCAN single point with electric field gradients (4 atoms, 15,000 k-points): 10 s on 16 vCPUs (AMD EPYC).", "Our DFT code, r²SCAN single point with electric field gradients (4 atoms, 5,832 k-points): 15 s on 4 vCPUs (AMD EPYC).", "Our DFT code, r²SCAN single point (4 atoms, 3,150 k-points): 14 s on 4 vCPUs (AMD EPYC).", "Together these used 4.6 vCPU-minutes."]}}